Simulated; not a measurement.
{"formula": "CaTe2O5", "space_group": "P2_1/c", "property": "effective masses", "method": {"name": "r²SCAN without spin–orbit coupling or phonons, as the bare bands' conductivity masses, averaged over each edge's carriers at 300 K", "program": "The DFT code and BoltzTraP2 26.3.1", "known_error": "We have no test on bands as narrow as its holes', whose masses depend strongly on the functional, and whose real carriers often hop as small polarons, while in our tests the electrons' masses of 12 semiconductors were 8% off HSE06's."}, "notes": ["A carrier's mass is the harmonic mean over directions.", "The distance to the next band is the least at one k-point, among the states within 0.1 eV of the edge.", "Coordinates of k are in the reciprocal axes of the conventional cell.", "The remaining notes are on the crystal's structure and ground state.", "The gap in r²SCAN is typically 20 to 30% too narrow, by our tests."], "structure": {"cell": {"a": 9.469, "b": 5.735, "c": 11.093, "beta": 114.76}, "sites": [["Ca", "4e", 0.0221, 0.2012, 0.1396], ["Te", "4e", 0.2612, 0.6809, 0.2215], ["Te", "4e", 0.3492, 0.143, 0.4901], ["O", "4e", 0.1171, 0.6428, 0.5866], ["O", "4e", 0.1391, 0.511, 0.2855], ["O", "4e", 0.2043, 0.522, 0.8453], ["O", "4e", 0.2253, 0.0883, 0.5977], ["O", "4e", 0.4779, 0.6066, 0.0909]], "relaxed_in": "r²SCAN", "starting_structure": "a measured one from the Crystallography Open Database"}, "values": {"electron_mass_mₑ": 1.0, "electron_masses_by_direction_mₑ": {"at 5° from [101]": 0.69, "along b": 0.89, "at 5° from [10−1]": 2.3}, "electron_density_of_states_mass_mₑ": 1.1, "effective_density_of_conduction_states_at_300_K_per_cm3": 2.7e+19, "conduction_bottom_at": "Γ", "distance_to_the_next_conduction_band_eV": 0.1, "hole_mass_mₑ": 5.0, "hole_masses_by_direction_mₑ": {"at 19° from the normal to the bc plane": 4.0, "at 19° from c": 5.1, "along b": 6.5}, "hole_density_of_states_mass_mₑ": 6.0, "effective_density_of_valence_states_at_300_K_per_cm3": 3.7e+20, "valence_top_at": "near k = (0.5, 0.24, 0)", "distance_to_the_next_valence_band_eV": 0.0}, "ground_state": {"method": "r²SCAN", "program": "dft", "energy_above_hull_meV_per_atom": 0, "magnetic_order": "none"}, "run_times": {"this_property": ["r²SCAN single point with band energies, 5 runs (32 atoms, 16 k-points): from 16 s (bands at 33 k-points) to 98 s (bands at 262 k-points) on 16 vCPUs, summing to 4.7 min.", "r²SCAN single point with band energies (32 atoms, 16 k-points, bands at 1 k-point): 17 s on 4 vCPUs (AMD EPYC).", "BoltzTraP2, band interpolation and Boltzmann transport (32 atoms, 10 bands, 488 irreducible k-points): 4 s on 4 vCPUs (AMD EPYC).", "Together these used 77 vCPU-minutes."]}}